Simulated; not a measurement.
{"formula": "Cs2Rb5O2Br3", "space_group": "I4/mmm", "property": "effective masses", "method": {"name": "r²SCAN+rVV10 without spin–orbit coupling or phonons, as the bare bands' conductivity masses, averaged over each edge's carriers at 300 K", "program": "The DFT code and BoltzTraP2 26.3.1"}, "notes": ["A carrier's mass is the harmonic mean over directions.", "The distance to the next band is the least at one k-point, among the states within 0.1 eV of the edge.", "Values are capped at 50 mₑ. A heavier mass is only rough, and the interpolation's noise can make it far too light."], "caution": "Some of these results are doubtful; see the notes after them.", "structure": {"cell": {"a": 5.444, "c": 28.388}, "sites": [["Cs", "4e", 0, 0, 0.1919], ["Rb", "2a", 0, 0, 0], ["Rb", "8g", 0, 0.5, 0.093], ["O", "4e", 0, 0, 0.0969], ["Br", "2b", 0, 0, 0.5], ["Br", "4e", 0, 0, 0.3256]], "relaxed_in": "r²SCAN+rVV10", "starting_structure": "a calculated one from the Alexandria database"}, "values": {"electron_mass_mₑ": 0.39, "electron_masses_by_direction_mₑ": {"in the ab plane": 0.38, "along c": 0.42}, "electron_density_of_states_mass_mₑ": 0.39, "effective_density_of_conduction_states_at_300_K_per_cm3": 6e+18, "conduction_bottom_at": "Γ", "distance_to_the_next_conduction_band_eV": 0.66, "hole_mass_mₑ": 1.6, "hole_masses_by_direction_mₑ": {"in the ab plane": 1.1, "along c": "over 50"}, "hole_density_of_states_mass_mₑ": 5.0, "effective_density_of_valence_states_at_300_K_per_cm3": 2.8e+20, "valence_top_at": "Γ", "distance_to_the_next_valence_band_eV": 0.0}, "ground_state": {"method": "r²SCAN+rVV10", "program": "dft", "energy_above_hull_meV_per_atom": 10, "magnetic_order": "none"}, "notes_on_the_results": {"notes": ["Holes, whose edge lies at Γ: 1.07 mₑ in the ab plane and 89 along c, with a harmonic mean of 1.59. Their density-of-states mass, with all bands and valleys, is 5.03 mₑ. Two bands meet at the edge, to within 5 meV.", "The gap of these bands, 1.08 eV, is well under HSE06's with spin–orbit coupling, 1.95, so their edges may be other states than the real ones, or have other shapes.", "The remaining notes are on the crystal's structure and ground state.", "At its size, the gap in r²SCAN+rVV10 is typically 20 to 40% too narrow, by our tests, and can be under half the real one."], "on_the_method": {"known_error": "These bands' gap is far from HSE06's, which our tests don't cover, and a light band's mass can then be off by a factor of two or more."}}, "run_times": {"this_property": ["r²SCAN+rVV10 single point with band energies, 2 runs (12 atoms, 25 k-points): 9 s (bands at 1 k-point) and 14 s (bands at 21 k-points) on 4 vCPUs (Intel Xeon).", "r²SCAN+rVV10 single point with band energies, 5 runs (12 atoms, 25 k-points): from 6 s (bands at 174 k-points) to 26 s (bands at 320 k-points) on 16 vCPUs, summing to 74 s.", "BoltzTraP2, band interpolation and Boltzmann transport (12 atoms, 7 bands, 505 irreducible k-points): 7 s on 4 vCPUs (AMD EPYC).", "Together these used 22 vCPU-minutes."]}}